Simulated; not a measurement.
{"formula": "K6NiSi2O8", "space_group": "P-1", "property": "magnetic ground state among collinear orders", "method": {"name": "r²SCAN+U (U = 2.4 eV on Ni)", "program": "dft", "known_error": "On oxides and halides with a U in our tests, it told rightly whether a magnet has a net moment or is an antiferromagnet in 158 of 184, missed measured ordered moments by 0.3 μB on average, and gave an order to 10 of 11 that really have none. Its competing phases and elements may have used any of our builds. Put on one zero, their energies agreed within 0.13 meV per atom in nine of ten, but about one magnetic run in fifty ended in another state."}, "notes": ["In a compound of low-spin Fe, Co or Ni without moments, the gap in r²SCAN+U can be too wide as well as too narrow."], "structure": {"cell": {"a": 6.167, "b": 6.663, "c": 7.437, "alpha": 83.86, "beta": 87.76, "gamma": 69.6}, "sites": [["K", "2i", 0.2011, 0.1955, 0.5261], ["K", "2i", 0.2729, 0.3077, 0.0533], ["K", "2i", 0.3428, 0.6662, 0.3366], ["Ni", "1a", 0, 0, 0], ["Si", "2i", 0.2181, 0.7433, 0.7699], ["O", "2i", 0.02, 0.0374, 0.2473], ["O", "2i", 0.1684, 0.5364, 0.7104], ["O", "2i", 0.2466, 0.734, 0.993], ["O", "2i", 0.4367, 0.7785, 0.6614]], "relaxed_in": "r²SCAN+U (U = 2.4 eV on Ni)", "starting_structure": "a guess, made by putting other elements into another crystal's structure, and relaxing or resizing it with learned potentials"}, "values": {"magnetic_order": "none", "kind_of_order_is_decided_in_this_method": true, "net_moment_μB_per_formula_unit": 0.0}, "ground_state": {"method": "r²SCAN+U", "program": "dft", "energy_above_hull_meV_per_atom": 27}, "notes_on_the_results": {"notes": ["This is the lowest state found from five collinear starts. With the two compared states relaxed and with the full k-points, this state lies 169 meV per Ni below parallel spins.", "A run that starts from free atoms' orbitals, with high parallel spins, ends instead in another insulating state with moments of 1.6 μB. That lies 12 meV per atom above the lowest state that a search of the orbitals finds, with both on a starting guess that a learned potential had relaxed and DFT hadn't."]}}